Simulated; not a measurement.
{"formula": "C15H13N5O", "space_group": "P-1", "property": "relaxed structure and formation energy", "method": {"name": "r²SCAN+rVV10", "program": "dft", "known_error": "On molecular and organic crystals with hydrogen in our tests, none with a Hubbard U, it put 14 formation energies 0.1 eV per atom below their measured enthalpies, and made volumes 5% too small, on average. Its competing phases and elements may have used any of our builds. Put on one zero, their energies agreed within 0.13 meV per atom in nine of ten, but about one magnetic run in fifty ended in another state."}, "notes": ["The hull is built from a list of measured and predicted phases of these elements, in the same method. Most of those were relaxed by a learned potential and then loosely by DFT, which in a few left the potential's cell as it was.", "The formation energy leaves out zero-point energy, which matters with so much hydrogen.", "The cohesive energy is relative to free atoms, and not to free molecules.", "An organic compound can lie far above the hull and still keep, since its bonds change only over high barriers.", "The groups are judged by their atoms' distances, and leave out bonds to metals.", "A label such as C1 counts that element's sites, in the structure's order.", "The formation energy is relative to graphite, H₂ molecules, O₂ molecules and N₂ molecules.", "Our list of phases has no other structure of this formula, so none was compared.", "In a crystal of molecules, the gap in r²SCAN+rVV10 was typically 35 to 45% narrower than by G₀W₀ in our tests."], "values": {"formation_energy_eV_per_atom": 0.185, "energy_above_hull_meV_per_atom": 449, "cohesive_energy_eV_per_atom": 4.9, "band_gap_eV": 3.9, "gap_is_direct": false, "least_direct_gap_eV": 3.91, "density_g_per_cm3": 1.44, "volume_Å3_per_atom": 9.47, "magnetic_order": "none", "covalent_groups_of_non_metals_per_formula_unit": {"C15H13N5O": 1}, "dimensions_of_bonding": 0, "is_polar": false, "nearest_neighbours_Å": {"C–H": 1.07, "C–C": 1.2, "C–O": 1.22, "C–N": 1.29}, "neighbours": {"C1, C5 and C6": "1 H at 1.07 Å and 1 C at 1.20 Å", "C2": "3 H (2 at 1.09 and 1 at 1.10 Å) and 1 C at 1.49 Å", "C3": "1 N at 1.29 Å and 2 C at 1.49 and 1.53 Å", "C4, C7 and C13": "2 C (1 at 1.20 and 1 at 1.45 Å) (176 to 178° apart)", "C8": "1 H at 1.08 Å and 2 N at 1.30 and 1.36 Å (N–C–N 110°)", "C9 and C15": "2 H at 1.09 to 1.10 Å (105 to 106° apart) and 2 C at 1.45 to 1.56 Å (C–C–C 114 to 115°)", "C10": "4 C at 1.53 to 1.56 Å", "C11": "1 O at 1.22 Å, 1 N at 1.37 Å (O–C–N 120°) and 1 C at 1.54 Å", "C12": "3 N (1 at 1.31, 1 at 1.37 and 1 at 1.38 Å)", "C14": "2 H at 1.09 Å (110° apart), 1 C at 1.45 Å and 1 N at 1.48 Å (C–C–N 110°)", "H1, H2, H3, H4, H5, H6, H7, H8, H9, H10, H11, H12 and H13": "1 C at 1.07 to 1.10 Å", "O": "1 C at 1.22 Å", "N1, N4 and N5": "1 C at 1.29 to 1.31 Å and 1 N at 1.38 Å (C–N–N 107 to 118°)", "N2": "2 C at 1.36 and 1.37 Å and 1 N at 1.38 Å", "N3": "3 C (1 at 1.37, 1 at 1.38 and 1 at 1.48 Å)"}, "lowest_mixture_of_other_formulas": [{"formula": "C", "share_of_atoms": 0.412}, {"formula": "NH3", "space_group": "P2_13", "share_of_atoms": 0.353, "formation_energy_eV_per_atom": -0.365, "structure_is_from": "the Materials Project"}, {"formula": "NH4CH2O2N", "space_group": "Ibam", "share_of_atoms": 0.162, "formation_energy_eV_per_atom": -0.731, "structure_is_from": "the Materials Project"}, {"formula": "C3H6N6", "space_group": "P2_1/c", "share_of_atoms": 0.073, "formation_energy_eV_per_atom": -0.23}], "energy_above_that_mixture_meV_per_atom": 449}, "structure": {"cell": {"a": 7.581, "b": 8.043, "c": 12.6, "alpha": 109.11, "beta": 92.03, "gamma": 115}, "sites": [["C", "2i", 0.0285, 0.0505, 0.1333], ["C", "2i", 0.0972, 0.5939, 0.7412], ["C", "2i", 0.0883, 0.5037, 0.2194], ["C", "2i", 0.19, 0.0683, 0.1632], ["C", "2i", 0.1882, 0.0802, 0.6622], ["C", "2i", 0.2413, 0.3799, 0.4806], ["C", "2i", 0.2432, 0.5158, 0.4589], ["C", "2i", 0.266, 0.4685, 0.9624], ["C", "2i", 0.2583, 0.6832, 0.4325], ["C", "2i", 0.2789, 0.6612, 0.3072], ["C", "2i", 0.3116, 0.8602, 0.3007], ["C", "2i", 0.3573, 0.7478, 0.1039], ["C", "2i", 0.3516, 0.2187, 0.6867], ["C", "2i", 0.3812, 0.0771, 0.1935], ["C", "2i", 0.4547, 0.6107, 0.2813], ["H", "2i", 0.0738, 0.6567, 0.6805], ["H", "2i", 0.0429, 0.9598, 0.6432], ["H", "2i", 0.1149, 0.968, 0.8959], ["H", "2i", 0.1472, 0.4847, 0.6973], ["H", "2i", 0.1331, 0.7131, 0.4523], ["H", "2i", 0.2124, 0.7076, 0.8154], ["H", "2i", 0.1874, 0.3122, 0.9105], ["H", "2i", 0.242, 0.2598, 0.4993], ["H", "2i", 0.3915, 0.8155, 0.4884], ["H", "2i", 0.4327, 0.5167, 0.192], ["H", "2i", 0.4652, 0.1958, 0.2763], ["H", "2i", 0.4535, 0.5201, 0.3302], ["H", "2i", 0.4667, 0.0996, 0.1272], ["O", "2i", 0.2961, 0.9871, 0.3792], ["N", "2i", 0.0699, 0.4501, 0.1097], ["N", "2i", 0.2289, 0.5494, 0.0672], ["N", "2i", 0.3538, 0.8881, 0.201], ["N", "2i", 0.4087, 0.6054, 0.9388], ["N", "2i", 0.4675, 0.7842, 0.0284]], "relaxed_in": "r²SCAN+rVV10", "before_relaxation": {"source": "a measured one from the Crystallography Open Database", "space_group": "P-1", "cell": {"a": 7.671, "b": 8.241, "c": 12.962, "alpha": 108.51, "beta": 90.66, "gamma": 114.73}, "sites": [["C", "2i", 0.0358, 0.0466, 0.1332], ["C", "2i", 0.0871, 0.5827, 0.7342], ["C", "2i", 0.0942, 0.5126, 0.2231], ["C", "2i", 0.1885, 0.0585, 0.1597], ["C", "2i", 0.1996, 0.0925, 0.656], ["C", "2i", 0.2456, 0.3834, 0.4687], ["C", "2i", 0.2492, 0.5156, 0.4497], ["C", "2i", 0.2649, 0.4787, 0.9697], ["C", "2i", 0.2658, 0.6829, 0.4255], ["C", "2i", 0.2828, 0.6633, 0.3033], ["C", "2i", 0.3145, 0.8573, 0.2963], ["C", "2i", 0.3531, 0.747, 0.1032], ["C", "2i", 0.3535, 0.2221, 0.6855], ["C", "2i", 0.3765, 0.067, 0.1894], ["C", "2i", 0.4557, 0.6133, 0.2742], ["H", "2i", 0.0628, 0.6461, 0.6891], ["H", "2i", 0.0767, 0.9891, 0.6324], ["H", "2i", 0.0853, 0.9628, 0.8878], ["H", "2i", 0.1255, 0.4886, 0.691], ["H", "2i", 0.1525, 0.7037, 0.4431], ["H", "2i", 0.1893, 0.6748, 0.7951], ["H", "2i", 0.1996, 0.3501, 0.9258], ["H", "2i", 0.2427, 0.2792, 0.4836], ["H", "2i", 0.3796, 0.7944, 0.4728], ["H", "2i", 0.44, 0.556, 0.1947], ["H", "2i", 0.4427, 0.17, 0.2593], ["H", "2i", 0.4502, 0.5191, 0.3055], ["H", "2i", 0.4564, 0.0933, 0.1338], ["O", "2i", 0.3021, 0.9798, 0.373], ["N", "2i", 0.0724, 0.4608, 0.1175], ["N", "2i", 0.2277, 0.5577, 0.0715], ["N", "2i", 0.3515, 0.8841, 0.1984], ["N", "2i", 0.403, 0.607, 0.9427], ["N", "2i", 0.4612, 0.7815, 0.0286]]}}, "measured": ["Measured at an unlisted temperature: a = 7.671 Å, b = 8.241 Å, c = 12.962 Å, α = 108.51°, β = 90.66° and γ = 114.73° (Zemama et al., Acta Crystallographica E, 2009; COD 2223240). The relaxed volume is 7.4% smaller. In the measured cell, the relaxed fractional coordinates put every atom but H within 0.17 Å of its measured place, and every H within 0.34 Å. A measured place of H is often rough, above all where it was found with X-rays, which hardly see H and put it too near the atom that it is bonded to. One C atom's nearest C in the measured crystal lies at 1.16 Å, and in the relaxed one those two lie 1.21 Å apart. Either the calculation or the measurement may be at fault, since published coordinates are often much less sure than the cell."], "notes_on_the_results": {"notes": ["DFT reaches this structure both by itself and after a learned potential has taken the relaxation's first steps. No distortion of lower symmetry was looked for, except any that an order of spins or orbitals brings, so the crystal may be unstable against one.", "Its volume ends 7% smaller than in the measured structure from which it began. The calculation leaves out thermal and zero-point expansion.", "The strongest bonds, judged by their lengths, form separate C₁₅H₁₃ON₅ groups, and the shortest contact between those is H–H at 2.19 Å. Between atoms other than H it is C–N at 3.06 Å.", "No moments survive from a start with parallel spins.", "The band gap is indirect, from the zone-boundary point k = (0, 0, 0.5) to the zone-boundary point k = (0, 0.5, −0.5). The least direct gap lies at the zone-boundary point k = (0, 0, 0.5). Here k is in the reciprocal axes of the conventional cell."]}, "run_times": {"relaxation_and_ground_state": ["The learned potential PET-MAD, first guess at the structure, which DFT may not use (68 atoms): 27 s on 4 vCPUs (Intel Xeon).", "r²SCAN+rVV10 single point, 2 runs (68 atoms, 18 k-points, spin-polarised): 10 to 23 s each on 16 vCPUs.", "r²SCAN+rVV10 relaxation, 3 runs (68 atoms): from 28 s (12 k-points, 14 steps) to 38 s (75 k-points, 2 steps) on 16 vCPUs, summing to 98 s.", "r²SCAN+rVV10 single point with band energies, 2 runs (68 atoms, 18 k-points): 11 s (bands at 45 k-points) and 39 s (bands at 96 k-points) on 16 vCPUs.", "Together these used 50 vCPU-minutes."]}}